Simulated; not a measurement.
{"formula": "ScTi2Zn2", "space_group": "C2/m", "property": "orbital make-up of the electronic states", "method": {"name": "r²SCAN, with Löwdin's projections of the states", "program": "our DFT code", "known_error": "In our tests on 61 crystals, our DFT code and VASP agreed within 0.05 eV on a centre and 1 point on a share nine times in ten, but another choice of orbitals often changes a share by 10 to 60% of itself, and typically moves a centre by 0.1 eV, or by 0.3 for an early metal's d and 0.7 for a metal's p."}, "notes": ["Our DFT code projects the states on free atoms' orbitals, made orthogonal by Löwdin's method, and our own script averages over energy, so counts and shares are approximate.", "A shell's centre is the mean energy of the middle 80% of its filled states, over all its element's atoms, and its marks are the means around their 10% and 90% points. Its count includes its share of the bonds, so a formally empty shell has one too.", "In our tests against measurement (in arXiv:1505.05245 and arXiv:2007.11150), r²SCAN put the d states of Zn and Cd 1.6 to 3.2 eV too high.", "Energies are from the Fermi level, and states are counted down to −17 eV. A shell may have gaps between its marks, so its centre is a mean and needn't be a level. Weight in a distant band can pull a mark far out, and the centre too.", "Densities of states are of both spins, and are converged to about 5%, except beside narrow peaks and in dips. Those at the Fermi level are averaged over about 0.1 eV, so beside a steep edge they take in its tail.", "The rest of the states lies in shells that aren't named, such as most elements' outer s, or in no orbital, as between the atoms. Most metals' empty p shells aren't projected on, so their neighbours' counts and shares take in part of that weight.", "The d shell of Sc is wide enough to take in part of the neighbours' states, so its weight in the filled states and at the Fermi level can be too high.", "The remaining notes are on the crystal's structure and ground state.", "A non-collinear magnetic order, of which none was calculated, may be lower.", "r²SCAN can give a metal moments that are too large, or that the real one lacks, and can choose the wrong order."], "caution": "The crystal's structure or ground state is in some doubt; see the notes after the results.", "structure": {"cell": {"a": 24.01, "b": 3.075, "c": 4.582, "beta": 91.42}, "sites": [["Sc", "4i", 0.1534, 0, 0.2374], ["Ti", "4i", 0.0416, 0, 0.7201], ["Ti", "4i", 0.2337, 0, 0.7478], ["Zn", "4i", 0.3662, 0, 0.2642], ["Zn", "4i", 0.4469, 0, 0.7791]], "relaxed_in": "r²SCAN", "starting_structure": "a calculated one from the Alexandria database"}, "values": {"filled_shells": {"Sc 3d": {"electrons_per_atom": 2.2, "centre_eV": -1.6, "lower_mark_eV": -4.6, "upper_mark_eV": -0.3}, "Ti 3d": {"electrons_per_atom": 3.1, "centre_eV": -1.25, "lower_mark_eV": -3.4, "upper_mark_eV": -0.3}, "Zn 3d": {"electrons_per_atom": 9.9, "centre_eV": -7.33, "lower_mark_eV": -7.6, "upper_mark_eV": -7.1}}, "states_at_the_fermi_level_per_eV_per_atom": 0.47, "mean_states_per_eV_per_atom_in_ranges_from_the_fermi_level": {"−1.5 to 0 eV": 0.89, "−0.3 to 0 eV": 0.67, "0 to 0.3 eV": 0.48, "0 to 1.5 eV": 1.09}, "shares_at_the_fermi_level_percent": {"Ti 3d": 59, "Sc 3d": 23, "Zn 3d": 1, "the rest": 17}, "states_at_the_fermi_level_per_eV_per_atom_of_its_element": {"Sc 3d": 0.54, "Ti 3d": 0.69, "Zn 3d": 0.01}}, "ground_state": {"method": "r²SCAN", "program": "our DFT code", "energy_above_hull_meV_per_atom": 58, "magnetic_order": "antiferromagnetic"}, "notes_on_the_results": {"notes": ["Within 1.5 eV of the Fermi level the density of states, per eV and atom and averaged over about 0.1 eV, is highest (1.68) at +1.15 eV. Within 1.5 eV of the Fermi level it is lowest (0.47) at the Fermi level.", "The remaining notes are on the crystal's structure and ground state.", "The crystal's relaxation began in space group Cmcm with 10 atoms in the primitive cell, and didn't keep that symmetry.", "Against the structure on which the magnetic orders were first compared, the lowest one's relaxation strains the crystal by up to 2.1% and shifts atoms by up to 0.17 Å."]}, "run_times": {"this_property": ["Our DFT code, r²SCAN single point with density of states (20 atoms, 576 k-points, 3,087-point k-mesh for the density of states, spin-polarised): 7.7 min on 16 vCPUs (AMD EPYC)."]}}